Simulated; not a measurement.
{"formula": "In4Sn3O12", "space_group": "P1", "property": "Bader charges", "method": {"name": "r²SCAN, with Bader's analysis of the density", "program": "our DFT code", "known_error": "In our tests on over 100 crystals, our DFT code's and VASP's mean charges of an element differed by 0.01 e in the median, and by about 0.3 e at most, in perchlorates, where our DFT code's match a calculation with all the electrons."}, "notes": ["A Bader charge is not an oxidation state: in a salt it's usually smaller, and in an alloy it also counts how the atoms share the space.", "Our own script averages the atoms' charges, and gives any maximum of the density on a bond between two like atoms of a non-metal or metalloid to those atoms.", "The values leave out spin–orbit coupling.", "The remaining notes are on the crystal's structure and ground state.", "The gap of an oxide of Zn, Cd, In or tetravalent Sn in r²SCAN is often half the real one."], "values": {"mean_charges_e": {"In": 1.99, "Sn": 2.57, "O": -1.31}, "mean_basin_volumes_Å3": {"In": 11.7, "Sn": 10.2, "O": 12.8}}, "structure": {"cell": {"a": 6.184, "b": 6.242, "c": 6.273, "alpha": 99.47, "beta": 99.46, "gamma": 99.46}, "sites": [["In", "1a", 0, 0, 0], ["In", "1a", 0.0924, 0.5525, 0.2547], ["In", "1a", 0.5343, 0.2897, 0.18], ["In", "1a", 0.7058, 0.8153, 0.4666], ["Sn", "1a", 0.2558, 0.0831, 0.5444], ["Sn", "1a", 0.3968, 0.6902, 0.8627], ["Sn", "1a", 0.7922, 0.3746, 0.7243], ["O", "1a", 0.0781, 0.5859, 0.9063], ["O", "1a", 0.2159, 0.2647, 0.294], ["O", "1a", 0.3022, 0.7595, 0.5544], ["O", "1a", 0.3403, 0.0032, 0.9568], ["O", "1a", 0.4521, 0.373, 0.7511], ["O", "1a", 0.478, 0.6252, 0.1739], ["O", "1a", 0.574, 0.105, 0.4609], ["O", "1a", 0.7147, 0.7684, 0.8058], ["O", "1a", 0.8106, 0.2736, 0.0248], ["O", "1a", 0.8144, 0.4975, 0.4479], ["O", "1a", 0.9856, 0.1179, 0.6822], ["O", "1a", 0.9841, 0.8667, 0.2874]], "relaxed_in": "r²SCAN", "starting_structure": "a calculated one from the Materials Project"}, "ground_state": {"method": "r²SCAN", "program": "our DFT code", "energy_above_hull_meV_per_atom": 40, "magnetic_order": "none"}, "run_times": {"this_property": ["Our DFT code, r²SCAN single point with Bader charges (19 atoms, 200 k-points): 27 s on 16 vCPUs (AMD EPYC)."]}}